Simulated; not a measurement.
{"material": "amorphous Al₀.₅La₀.₅O₁.₂₉N₀.₁₄ on GaN", "family": "amorphous insulators on GaN and silicon carbide", "design": {"channel": "GaN", "host": "Al", "guest": "La", "share": 0.5, "nitrogen": 0.1}, "what": "one cell of amorphous Al₀.₅La₀.₅O₁.₂₉N₀.₁₄", "formula": "Al22La22N6O57", "method": "Quenched from the melt with the learned potential PET-MAD, which also gave the vibrations, and relaxed with its cell in r²SCAN (our DFT code). The gap with vibrations is from one snapshot, so its difference from the gap at rest is noisy. A gap is at Γ. It passes over one filled level for every 20 anions, and up to as many empty ones that are spread over fewer than ten atoms. The optical permittivity is from r²SCAN in VASP.", "check_against_measurements": {"summary": "Barriers for holes were compared with 18 photoemission values from three groups, mostly of simple oxides on GaN. A change of insulator within one group's values was 0.63 eV off, against 1.03 eV for predicting no change, but among the metal oxides alone it was hardly better than predicting no change. Barriers for electrons failed the same check (1.6 eV off, no better than no change), and oxynitrides, the interface's own dipole and the other properties are unchecked.", "properties": {"barrier for holes": {"bar": "missed, with an error in a change of 0.63 eV, where 0.5 was allowed and predicting no change gives 1.03", "least_change_taken_as_resolved": "0.65 eV"}}, "failed": {"barrier for electrons": "an error in a change of 1.63 eV, against a bar of 0.50 and 1.60 for predicting no change"}}, "known_limit": "Against 12 measured cases on GaN and SiC, ten of this method's conduction edges were within about 0.8 eV, as often high as low. MgO's was about 3 eV too low, and that of an oxide of Al and Ti 1.5 eV too high. So a change in the barrier for electrons between insulators was no better than predicting none.", "caveats": ["By our own rule, a cell is partly crystallised if its cations' strongest Bragg peak is over half a perfect crystal's. Glassy ones have 0.15 to 0.4 of it, and some lie between.", "The hybrid's gaps of these glasses can miss those of real films by about 2 eV either way. Silica's is 9.9 eV against a measured 8.9 (Afanas'ev and Stesmans, 2000), and MgO's barriers on GaN are 2.3 eV for holes and 0.1 for electrons, against a measured 1.2 and 2.8 (Supardan and colleagues, 2019)."], "quench_ps": 14.4, "partly_crystallised": false, "density_g_cm3": 4.834, "optical_permittivity_zz": 3.601, "gap_ev": {"r2scan": 3.524, "hse06": 4.404, "dielectric_dependent_pbe0": 5.357, "dielectric_dependent_pbe0_with_vibrations": 4.993}, "cations": {"Al": {"anions_around": 4.136, "median_bond_angstrom": 1.795}, "La": {"anions_around": 6.682, "median_bond_angstrom": 2.491}}, "largest_force_left_ev_angstrom": 0.021, "structure_from_learned_potential": {"lattice_angstrom": [[11.662, 0.0, 0.0], [0.0, 11.662, 0.0], [0.0, 0.0, 11.662]], "sites_fractional": [["O", 0.9412, 0.1209, 0.9085], ["La", 0.3397, 0.3713, 0.2803], ["O", 0.3954, 0.7141, 0.6939], ["O", 0.171, 0.4865, 0.3689], ["N", 0.7564, 0.38, 0.4454], ["O", 0.3411, 0.2068, 0.6824], ["Al", 0.4378, 0.7637, 0.8475], ["Al", 0.6255, 0.7705, 0.2497], ["La", 0.1945, 0.893, 0.0419], ["Al", 0.0337, 0.663, 0.0094], ["Al", 0.078, 0.1429, 0.8496], ["Al", 0.3004, 0.9262, 0.4959], ["Al", 0.7545, 0.4213, 0.8494], ["N", 0.4947, 0.8566, 0.2354], ["O", 0.0969, 0.5684, 0.9084], ["O", 0.3024, 0.2562, 0.0994], ["Al", 0.9265, 0.0594, 0.2942], ["O", 0.054, 0.7969, 0.9363], ["O", 0.9008, 0.9467, 0.3922], ["La", 0.4948, 0.4679, 0.0151], ["O", 0.6033, 0.0504, 0.1323], ["O", 0.3484, 0.0175, 0.118], ["La", 0.8768, 0.2635, 0.0294], ["Al", 0.9399, 0.648, 0.4771], ["O", 0.5817, 0.6684, 0.1376], ["O", 0.2744, 0.901, 0.3454], ["O", 0.6165, 0.8168, 0.5763], ["La", 0.9146, 0.9333, 0.8502], ["N", 0.4223, 0.119, 0.9006], ["La", 0.4385, 0.5105, 0.6979], ["La", 0.2849, 0.0183, 0.7578], ["Al", 0.8847, 0.7155, 0.6749], ["O", 0.3708, 0.3353, 0.4726], ["La", 0.7278, 0.7009, 0.9806], ["O", 0.6733, 0.5074, 0.9404], ["O", 0.9054, 0.1808, 0.3846], ["O", 0.7836, 0.4418, 0.7009], ["O", 0.437, 0.1243, 0.3066], ["Al", 0.6919, 0.4395, 0.5768], ["O", 0.5323, 0.8602, 0.7631], ["La", 0.1726, 0.7078, 0.7645], ["N", 0.7788, 0.7327, 0.7889], ["La", 0.6623, 0.2168, 0.2699], ["La", 0.9508, 0.775, 0.2553], ["O", 0.9931, 0.3337, 0.5447], ["O", 0.6396, 0.1023, 0.4269], ["La", 0.7536, 0.9943, 0.5237], ["O", 0.6168, 0.5704, 0.5698], ["Al", 0.859, 0.2706, 0.5025], ["O", 0.71, 0.2753, 0.8541], ["O", 0.0477, 0.995, 0.2247], ["Al", 0.7371, 0.9744, 0.1286], ["O", 0.7912, 0.189, 0.6136], ["O", 0.4159, 0.9704, 0.5871], ["La", 0.713, 0.4988, 0.2873], ["N", 0.8257, 0.7398, 0.531], ["O", 0.3239, 0.661, 0.2974], ["O", 0.0425, 0.3367, 0.1175], ["O", 0.402, 0.7844, 0.4761], ["O", 0.9081, 0.5813, 0.3444], ["O", 0.7623, 0.9307, 0.9881], ["Al", 0.6793, 0.6941, 0.5102], ["O", 0.169, 0.2608, 0.3497], ["O", 0.5644, 0.1471, 0.7241], ["O", 0.0795, 0.0508, 0.725], ["O", 0.3305, 0.7429, 0.0839], ["O", 0.5892, 0.3421, 0.6336], ["Al", 0.4734, 0.0144, 0.2065], ["La", 0.2222, 0.6339, 0.4773], ["Al", 0.6772, 0.8288, 0.7214], ["La", 0.5936, 0.0224, 0.894], ["O", 0.8006, 0.3467, 0.1953], ["O", 0.997, 0.8166, 0.7015], ["Al", 0.4657, 0.8245, 0.6125], ["La", 0.0466, 0.9341, 0.5481], ["O", 0.1079, 0.2884, 0.8164], ["Al", 0.4735, 0.7739, 0.0972], ["O", 0.2178, 0.0614, 0.4957], ["Al", 0.6827, 0.2411, 0.7083], ["O", 0.6499, 0.6843, 0.3646], ["O", 0.545, 0.3878, 0.2226], ["O", 0.8986, 0.6709, 0.0761], ["Al", 0.3187, 0.1305, 0.0138], ["La", 0.9937, 0.4327, 0.7308], ["O", 0.7483, 0.8438, 0.2051], ["Al", 0.3827, 0.7966, 0.3279], ["O", 0.525, 0.8264, 0.9693], ["N", 0.1851, 0.0746, 0.9451], ["La", 0.1769, 0.3816, 0.9901], ["O", 0.895, 0.4155, 0.9027], ["O", 0.3001, 0.5009, 0.1123], ["O", 0.117, 0.6845, 0.1395], ["O", 0.0537, 0.7406, 0.4304], ["La", 0.2195, 0.0899, 0.2799], ["O", 0.9848, 0.6037, 0.6203], ["O", 0.2124, 0.8459, 0.5952], ["O", 0.4513, 0.6145, 0.8843], ["Al", 0.4441, 0.2284, 0.7943], ["La", 0.4755, 0.1724, 0.5234], ["Al", 0.2597, 0.6362, 0.1625], ["O", 0.236, 0.5248, 0.6561], ["O", 0.7449, 0.9638, 0.7268], ["O", 0.2984, 0.8356, 0.8629], ["La", 0.0079, 0.3859, 0.3104], ["O", 0.8231, 0.0841, 0.1851], ["O", 0.4358, 0.3706, 0.8467], ["La", 0.1954, 0.2804, 0.5516]]}, "structure_after_r2scan": {"lattice_angstrom": [[11.951, 0.331, -0.085], [0.331, 11.445, -0.311], [-0.085, -0.311, 11.685]], "sites_fractional": [["O", 0.9386, 0.1084, 0.9311], ["La", 0.3714, 0.3623, 0.2779], ["O", 0.4138, 0.7067, 0.6817], ["O", 0.0762, 0.5058, 0.4568], ["N", 0.7822, 0.3581, 0.4378], ["O", 0.3355, 0.2183, 0.6835], ["Al", 0.4356, 0.7647, 0.838], ["Al", 0.6294, 0.7673, 0.2461], ["La", 0.1933, 0.9021, 0.0393], ["Al", 0.044, 0.6692, 0.0029], ["Al", 0.0648, 0.1402, 0.8672], ["Al", 0.3038, 0.93, 0.4953], ["Al", 0.7312, 0.4369, 0.828], ["N", 0.4957, 0.8537, 0.2394], ["O", 0.1062, 0.5527, 0.917], ["O", 0.3026, 0.249, 0.1202], ["Al", 0.9336, 0.0481, 0.2952], ["O", 0.0687, 0.7962, 0.9251], ["O", 0.8978, 0.9413, 0.3905], ["La", 0.476, 0.4959, 0.9893], ["O", 0.6007, 0.0459, 0.1423], ["O", 0.3549, 0.0128, 0.1171], ["La", 0.877, 0.2924, 0.0084], ["Al", 0.9608, 0.6117, 0.4479], ["O", 0.5852, 0.6595, 0.1328], ["O", 0.2802, 0.905, 0.3436], ["O", 0.6303, 0.8014, 0.5799], ["La", 0.902, 0.9301, 0.8453], ["N", 0.4181, 0.1307, 0.9039], ["La", 0.4494, 0.494, 0.6644], ["La", 0.2784, 0.0271, 0.756], ["Al", 0.8945, 0.7209, 0.6644], ["O", 0.3843, 0.3595, 0.4827], ["La", 0.7404, 0.6891, 0.9692], ["O", 0.626, 0.5357, 0.8785], ["O", 0.9447, 0.17, 0.3938], ["O", 0.7839, 0.4419, 0.6891], ["O", 0.4297, 0.1308, 0.3131], ["Al", 0.7043, 0.4241, 0.5612], ["O", 0.533, 0.8559, 0.7629], ["La", 0.2006, 0.677, 0.7872], ["N", 0.7917, 0.7377, 0.7852], ["La", 0.6813, 0.2086, 0.2859], ["La", 0.9492, 0.7686, 0.2492], ["O", 0.9977, 0.3127, 0.5868], ["O", 0.6382, 0.0943, 0.4362], ["La", 0.7539, 0.9755, 0.5308], ["O", 0.6163, 0.5491, 0.535], ["Al", 0.8794, 0.2545, 0.5171], ["O", 0.7195, 0.2848, 0.8427], ["O", 0.0572, 0.9914, 0.2269], ["Al", 0.7345, 0.9674, 0.1292], ["O", 0.8002, 0.1702, 0.6123], ["O", 0.4168, 0.9685, 0.5918], ["La", 0.7127, 0.4943, 0.2924], ["N", 0.84, 0.6526, 0.5341], ["O", 0.3126, 0.6552, 0.3038], ["O", 0.0365, 0.3466, 0.1187], ["O", 0.4085, 0.7832, 0.4715], ["O", 0.9083, 0.5746, 0.3052], ["O", 0.7545, 0.9286, 0.9851], ["Al", 0.6925, 0.6717, 0.5085], ["O", 0.1845, 0.2933, 0.3509], ["O", 0.5612, 0.1527, 0.7272], ["O", 0.0779, 0.0508, 0.7374], ["O", 0.3364, 0.7419, 0.0942], ["O", 0.6055, 0.3302, 0.6164], ["Al", 0.474, 0.0148, 0.2124], ["La", 0.2148, 0.6554, 0.4873], ["Al", 0.6776, 0.8269, 0.7278], ["La", 0.5845, 0.0181, 0.8978], ["O", 0.804, 0.3397, 0.1884], ["O", 0.9218, 0.8726, 0.6433], ["Al", 0.4761, 0.8191, 0.6071], ["La", 0.0493, 0.9639, 0.5439], ["O", 0.0502, 0.2956, 0.8598], ["Al", 0.4759, 0.7735, 0.0961], ["O", 0.2268, 0.0744, 0.4959], ["Al", 0.6848, 0.2272, 0.7029], ["O", 0.6653, 0.6932, 0.3637], ["O", 0.5604, 0.3731, 0.2443], ["O", 0.911, 0.6902, 0.0583], ["Al", 0.3229, 0.1284, 0.0208], ["La", 0.9752, 0.4566, 0.7474], ["O", 0.7452, 0.8328, 0.1953], ["Al", 0.3837, 0.7906, 0.3241], ["O", 0.5224, 0.8092, 0.9644], ["N", 0.188, 0.0917, 0.9526], ["La", 0.1773, 0.3674, 0.0034], ["O", 0.8493, 0.4721, 0.9117], ["O", 0.3042, 0.4958, 0.1154], ["O", 0.123, 0.6917, 0.1343], ["O", 0.045, 0.7361, 0.4259], ["La", 0.2185, 0.1002, 0.2883], ["O", 0.0257, 0.6479, 0.6949], ["O", 0.211, 0.8537, 0.5836], ["O", 0.3897, 0.6218, 0.8743], ["Al", 0.4396, 0.2303, 0.7936], ["La", 0.4688, 0.1678, 0.5242], ["Al", 0.2616, 0.6385, 0.1614], ["O", 0.2511, 0.5191, 0.6423], ["O", 0.722, 0.9714, 0.7402], ["O", 0.3037, 0.8504, 0.8577], ["La", 0.9923, 0.3713, 0.3084], ["O", 0.8221, 0.068, 0.1971], ["O", 0.4417, 0.3787, 0.8316], ["La", 0.196, 0.3261, 0.5511]]}, "run_times": ["r²SCAN and HSE06 on the channel's crystal in our DFT code (4 atoms): 11 s on 16 vCPUs (Intel Xeon).", "melt, quench and vibrations of the glass with PET-MAD, 6 runs (107 atoms): 2,384 to 3,358 s each on 4 vCPUs (AMD EPYC).", "r²SCAN relaxation of the glass in our DFT code, 6 runs (107 atoms): 308 to 1,019 s each on 16 vCPUs (AMD EPYC, Intel Xeon).", "levels of the glass in our DFT code, once with HSE06 and twice with dielectric-dependent PBE0, 6 runs (107 atoms): 234 to 487 s each on 16 vCPUs (AMD EPYC, Intel Xeon).", "melt and quench of the insulator on the channel with PET-MAD, 10 runs (288 atoms): 807 to 1,651 s each on 16 vCPUs (AMD EPYC, Intel Xeon).", "r²SCAN relaxation of the stack in our DFT code, 10 runs (378 atoms): 453 to 1,351 s each on 16 vCPUs (AMD EPYC, Intel Xeon)."]}